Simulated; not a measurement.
{"formula": "Ra2Cu2AmNbO8", "space_group": "P4/mmm", "property": "band gap", "method": {"name": "HSE06, without phonons or spin–orbit coupling", "program": "our DFT code", "known_error": "We have no test on such magnets, and in our tests on four magnetic dioxides of actinides HSE06 missed the measured gap by 0.3 eV on average."}, "notes": ["Whether the gap is direct is judged in the zone of the magnetic cell, which is twice as large as the crystal's primitive cell and folds its bands.", "With americium this gap may depend on the code: in our one test, of its diiodide, VASP's was 0.4 eV narrower than our DFT code's.", "HSE06 with spin–orbit coupling isn't set up here for magnets.", "Spin–orbit coupling, which is left out, splits a partly filled f shell, and may change this gap markedly.", "The remaining notes are on the crystal's structure and ground state.", "Nearly all the compounds of Am and Ra from which the hull is built are copies of like elements' compounds, so a missing competing phase is likelier than usual.", "r²SCAN binds monovalent Cu in oxides too weakly against divalent Cu and the metal, by about 0.1 eV for each Cu atom in our test against measurement. So it makes Cu₂O unstable against CuO and Cu, though the real one is stable.", "A partly filled 5f shell has several states in r²SCAN, and a calculation can end in one that is up to 0.1 eV per atom above the lowest, with another gap and another ranking of the magnetic orders. In our tests against measurement, r²SCAN bound trivalent americium too weakly, by about 0.8 eV for each Am atom, and tetravalent by 0.4. So it can make americium divalent where it really isn't.", "The ground state's moments on americium are the spins alone, without the orbital moments that spin–orbit coupling brings. In trivalent americium, the usual kind, the orbital moment cancels the spin, so americium may really have no moment.", "r²SCAN puts the filled 5f levels of americium too high and the empty ones too low, which can close a gap.", "Without a U, r²SCAN can turn an insulating oxide or halide with moments into a metal.", "r²SCAN can give a metal moments that are too large, or that the real one lacks, and can choose the wrong order."], "values": {"band_gap_eV": 1.45, "gap_type": "indirect", "least_direct_gap_eV": 1.64, "band_gap_with_spin_orbit_eV": null}, "structure": {"cell": {"a": 3.976, "c": 12.281}, "sites": [["Ra", "2g", 0, 0, 0.3042], ["Cu", "2h", 0.5, 0.5, 0.1288], ["Am", "1a", 0, 0, 0], ["Nb", "1d", 0.5, 0.5, 0.5], ["O", "2e", 0, 0.5, 0.5], ["O", "2h", 0.5, 0.5, 0.34], ["O", "4i", 0, 0.5, 0.1185]], "relaxed_in": "r²SCAN", "starting_structure": "a guess, made by putting other elements into another crystal's structure, with its cell estimated from like compounds, by learned potentials and a fit to DFT's volumes"}, "ground_state": {"method": "r²SCAN", "program": "our DFT code", "energy_above_hull_meV_per_atom": 15, "band_gap_eV": 0.0, "band_gap_with_spin_orbit_eV": 0.0, "magnetic_order": "antiferromagnetic"}, "notes_on_the_results": {"notes": ["The structure was relaxed as a metal's, since r²SCAN leaves it no gap.", "The remaining notes are on the crystal's structure and ground state.", "Spin–orbit coupling takes the ground state's density of states at the Fermi level from 0.18 to 0.13 per eV per atom."]}, "run_times": {"this_property": ["Our DFT code, HSE06 single point with band energies, 2 runs (28 atoms, 9 k-points, bands at 3 k-points, spin-polarised): 4.3 to 7.1 min each on 32 vCPUs (Intel Xeon).", "Our DFT code, PBEsol+U single point, 2 runs (28 atoms, 9 k-points, spin-polarised): 19 to 30 s each on 4 vCPUs (Intel Xeon).", "Our DFT code, PBEsol+U search for the lowest filling of the orbitals (28 atoms, 9 k-points, spin-polarised, light settings): 1.7 min on 4 vCPUs (Intel Xeon).", "Together these used 6.2 vCPU-hours."]}}